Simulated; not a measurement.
{"material": "amorphous In₅₇Ga₂₄Sn₁₉ oxide", "nominal_atomic_percent": {"Ga": 9.25, "In": 21.97, "O": 61.46, "Sn": 7.32}, "how_its_cells_were_made": "The learned potential PET-MAD-S 1.6 cooled 6 melts of about 98 atoms (starting temperature 3400 to 4400 K) at 75 to 240 K/ps, with its pressure corrected to DFT's, to 45% of their starting temperature, and then to 300 K in a few ps. VASP, in r²SCAN+rVV10 without spin, then relaxed each glass's atoms and volume at 0 K. Springs kept the hot anions from pairing. So fast a quench leaves more disorder than a real glass has, and the composition may really crystallise or unmix.", "cell": "Number 3 of 6. One cell's values scatter about the glass's.", "atoms_in_the_cell": {"Ga": 9, "In": 21, "O": 59, "Sn": 7}, "structure": {"method": "A learned potential's quench, last relaxed in r²SCAN+rVV10 by our DFT code.", "cubic_cell_side_angstrom": 10.772, "positions_angstrom": {"Ga": [[9.06, 4.5, 0.89], [7.21, 1.63, 0.17], [8.64, 7.03, 6.95], [2.7, 3.06, 6.76], [10.51, 9.33, 2.22], [9.54, 1.67, 5.84], [3.11, 8.22, 4.33], [7.65, 9.35, 0.31], [6.62, 4.49, 3.27]], "In": [[4.45, 10.67, 6.49], [8.37, 4.06, 8.36], [4.0, 0.52, 9.66], [4.09, 3.25, 0.95], [2.37, 8.31, 7.65], [6.22, 5.87, 0.3], [8.68, 1.73, 2.86], [1.26, 5.34, 1.22], [5.47, 10.23, 2.6], [5.53, 3.16, 8.48], [7.75, 7.19, 2.97], [5.57, 5.6, 6.05], [1.7, 0.19, 4.93], [3.65, 5.59, 3.33], [10.28, 7.32, 9.64], [3.03, 8.16, 0.26], [0.05, 4.69, 6.55], [0.94, 3.19, 3.5], [3.34, 5.5, 8.94], [5.53, 8.07, 8.38], [4.93, 2.21, 4.26]], "O": [[2.59, 4.02, 2.48], [3.33, 1.56, 5.64], [7.0, 5.87, 4.44], [10.32, 5.83, 0.21], [9.78, 7.75, 2.95], [8.6, 0.54, 4.57], [2.65, 6.78, 1.72], [9.65, 5.79, 8.06], [4.52, 7.08, 4.45], [2.76, 1.84, 8.33], [10.58, 1.97, 10.05], [6.33, 9.62, 6.91], [1.8, 6.89, 4.41], [3.82, 9.62, 8.38], [8.33, 2.71, 1.07], [0.47, 9.98, 8.97], [9.58, 8.88, 0.38], [6.83, 6.87, 7.26], [6.84, 8.95, 3.62], [1.76, 7.29, 9.47], [3.94, 6.91, 7.41], [7.82, 5.31, 2.02], [1.57, 1.23, 3.18], [1.27, 9.73, 1.0], [0.57, 8.26, 6.68], [4.64, 7.09, 10.1], [0.66, 9.43, 3.9], [4.31, 1.42, 2.4], [6.84, 2.69, 3.48], [9.66, 3.03, 7.08], [4.07, 4.18, 7.31], [2.91, 9.41, 5.8], [2.57, 1.6, 0.23], [4.0, 9.99, 0.6], [5.21, 4.84, 1.93], [6.95, 7.78, 1.05], [9.93, 0.3, 1.82], [5.67, 0.27, 4.74], [4.94, 4.46, 9.99], [6.4, 9.55, 9.61], [7.04, 0.08, 1.4], [5.35, 1.88, 10.61], [1.57, 3.76, 5.44], [8.43, 0.16, 10.07], [9.02, 8.37, 8.34], [10.6, 4.0, 1.93], [9.9, 2.69, 4.32], [5.35, 1.1, 7.95], [7.88, 4.91, 10.18], [7.42, 2.21, 9.08], [6.75, 4.09, 7.07], [4.81, 4.24, 4.54], [3.48, 9.63, 3.15], [1.49, 4.18, 8.06], [0.23, 0.53, 6.3], [2.39, 4.28, 10.53], [9.76, 6.16, 5.51], [8.97, 8.66, 5.73], [8.57, 0.31, 7.07]], "Sn": [[7.16, 0.24, 8.42], [10.77, 7.7, 4.73], [1.49, 2.76, 9.56], [10.4, 0.04, 10.6], [10.12, 9.75, 7.32], [7.41, 9.92, 5.23], [2.65, 0.28, 1.82]]}}, "density": {"method": "The volume that VASP's r²SCAN+rVV10 gave after the learned potential's quench.", "known_error": "It was 4% from the measured density (root mean square) in 45 oxide glasses and dense films.", "g_per_cm3": 6.39}, "thermal_conductivity": {"method": "Calculated by the harmonic theory of Allen and Feldman, in r²SCAN+rVV10 without spin, by our plane-wave PAW DFT code. That relaxed the cell's atoms again at its volume, to 0.003 eV/Å, and found its force constants by perturbation theory, at 500 eV and Γ. They were interpolated to 4×4×4 wavevectors, with the long-ranged forces of the Born charges. A mode's diffusivity sums its couplings to the others by the heat flux, and we gave that sum's delta function a Gaussian's standard deviation of 1.1 meV, which is four spacings of the lower half of the modes. The modes have Bose–Einstein statistics, and the structure is frozen at every temperature. Anharmonicity, the long free paths of sound waves, any electrons' heat and a film's interfaces are left out.", "known_error": "It usually reads low, and it failed its check on films. For about 55 bulk oxide glasses at room temperature, it gave a median 0.8 of the measured value, and 0.65 to 1.1 for eight in ten. About a quarter of those were measured as diffusivities, which we multiplied by our own heat capacities. For 19 oxide and nitride films the median was 0.8 too, but that range was 0.5 to 1.6, and it predicted the changes between one laboratory's films no better than assuming none. In–Zn and In–Ga–Zn oxides read 0.45 to 0.75, and no oxide of Hf or Zr could be checked. Other temperatures are nearly unchecked, and the cold values can be much lower still, as Si₃N₄'s was at 100 K.", "at_300_k_w_per_m_k": 0.805, "along_x_y_and_z_at_300_k_w_per_m_k": [0.781, 0.809, 0.824], "by_temperature_w_per_m_k": {"100 K": 0.448, "150 K": 0.589, "200 K": 0.688, "250 K": 0.757, "300 K": 0.805, "400 K": 0.863, "500 K": 0.895, "600 K": 0.914}}, "dielectric_response": {"method": "Perturbation theory in r²SCAN+rVV10 by our DFT code, on a shifted 2×2×2 mesh, with the ions' part from the harmonic modes at Γ. One soft mode can dominate that part in a cell.", "known_error": "These weren't themselves checked against measurements. In 356 oxide cells both constants were a median 2% above those of a method in VASP, whose static constant erred by about 25% against measured oxides. That one was 1.6 to 1.8 times too high for five of nine films with much La or Zr, and only 0.4 to 0.6 of the four highest measured constants, those of Nb₂O₅, SrTa₂O₆, LaLuO₃ and a bismuth borate.", "electronic_dielectric_constant": 4.17, "static_dielectric_constant": 12.8, "mean_born_charges_e": {"Ga": 3.02, "In": 3.26, "O": -2.09, "Sn": 3.92}}, "notes_on_the_results": {"remarks": ["1 of the 6 melts showed Bragg peaks at first, and ended amorphous only when cooled again, faster."]}, "run_times": ["r²SCAN+rVV10 relaxation, perturbation theory with a field and Allen–Feldman sums in our DFT code (96 atoms): 580 s on 16 vCPUs (AMD EPYC)."]}